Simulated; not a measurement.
{"formula": "HoCuW2O8", "space_group": "P2/c", "property": "effective masses", "method": {"name": "r²SCAN without spin–orbit coupling or phonons, as the bare bands' conductivity masses, averaged over each edge's carriers at 300 K", "program": "Our DFT code and BoltzTraP2 26.3.1"}, "notes": ["A carrier's mass is the harmonic mean over directions.", "The distance to the next band is the least at one k-point, among the states within 0.1 eV of the edge.", "Spin–orbit coupling on its heavy atoms can change the masses markedly.", "Real 4f levels, which are left out, can lie within the gap, and then take the place of a band edge.", "Coordinates of k are in the reciprocal axes of the conventional cell.", "The remaining notes are on the crystal's structure and ground state.", "Ho is calculated as trivalent, with its 4f electrons held in the core, so their moment and levels are left out. Its PAW file is pslibrary's, regenerated with an added f projector that was set by agreement with VASP.", "r²SCAN binds monovalent Cu in oxides too weakly against divalent Cu and the metal, by about 0.1 eV for each Cu atom in our test against measurement. So it makes Cu₂O unstable against CuO and Cu, though the real one is stable.", "r²SCAN puts Cu's and Ag's filled d levels too high, so such a compound's gap is typically 0.8 to 1.5 eV too narrow, and can close.", "The ground state's values with spin–orbit coupling are our DFT code's without it, plus the changes that VASP finds in r²SCAN, since our DFT code can't add it with our PAW files that hold 4f electrons in the core."], "caution": "Some of these results are doubtful; see the notes after them.", "values": {"electron_mass_mₑ": 3.2, "electron_masses_by_direction_mₑ": {"along b": 2.2, "at 3° from [10−1]": 2.8, "at 22° from the normal to the bc plane": 8.2}, "electron_density_of_states_mass_mₑ": 4.3, "effective_density_of_conduction_states_at_300_K_per_cm3": 2.3e+20, "conduction_bottom_at": "zone-boundary point k = (0, 0.5, 0)", "distance_to_the_next_conduction_band_eV": 0.0, "hole_mass_mₑ": 3.1, "hole_masses_by_direction_mₑ": {"at 10° from c": 1.6, "at 10° from the normal to the bc plane": 4.1, "along b": 11}, "hole_density_of_states_mass_mₑ": 3.3, "effective_density_of_valence_states_at_300_K_per_cm3": 1.5e+20, "valence_top_at": "zone-boundary point k = (0.5, 0.5, 0)", "distance_to_the_next_valence_band_eV": 0.15}, "structure": {"cell": {"a": 4.988, "b": 5.839, "c": 10.834, "beta": 113.55}, "sites": [["Ho", "2e", 0, 0.1925, 0.25], ["Cu", "2f", 0.5, 0.785, 0.25], ["W", "4g", 0.235, 0.3214, 0.9836], ["O", "4g", 0.1482, 0.4175, 0.615], ["O", "4g", 0.2115, 0.1286, 0.1075], ["O", "4g", 0.2716, 0.1312, 0.861], ["O", "4g", 0.3512, 0.3861, 0.4068]], "relaxed_in": "r²SCAN", "starting_structure": "a measured one from the Crystallography Open Database"}, "ground_state": {"method": "r²SCAN", "program": "our DFT code", "energy_above_hull_meV_per_atom": 16, "magnetic_order_without_4f_moments": "none"}, "notes_on_the_results": {"notes": ["The gap of these bands, 1.10 eV, is well under HSE06's with spin–orbit coupling, 2.04, so their edges may be other states than the real ones, or have other shapes."], "on_the_method": {"known_error": "We have no test on bands as narrow as its electrons' and holes', whose masses depend strongly on the functional, and whose real carriers often hop as small polarons."}}, "run_times": {"this_property": ["Our DFT code, r²SCAN single point with band energies, 5 runs (24 atoms, 36 k-points): from 12 s (bands at 57 k-points) to 29 s (bands at 293 k-points) on 16 vCPUs (AMD EPYC), summing to 1.9 min.", "BoltzTraP2, band interpolation and Boltzmann transport (24 atoms, 7 bands, 573 irreducible k-points): 5 s on 4 vCPUs (Intel Xeon).", "Together these used 31 vCPU-minutes."]}}